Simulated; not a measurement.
{"formula": "AgZn2", "space_group": "Cmcm", "property": "Bader charges", "method": {"name": "r²SCAN, with Bader's analysis of the density", "program": "our DFT code", "known_error": "In our tests on over 100 crystals, our DFT code's and VASP's mean charges of an element differed by 0.01 e in the median, and by about 0.3 e at most, in perchlorates, where our DFT code's match a calculation with all the electrons."}, "notes": ["A Bader charge is not an oxidation state: in a salt it's usually smaller, and in an alloy it also counts how the atoms share the space.", "Our own script averages the atoms' charges, and gives any maximum of the density on a bond between two like atoms of a non-metal or metalloid to those atoms.", "Electrons between the atoms, as in an electride, count as an atom's unless the density has a maximum there."], "structure": {"cell": {"a": 8.569, "b": 4.776, "c": 4.416}, "sites": [["Ag", "4c", 0, 0.1896, 0.25], ["Zn", "8g", 0.1739, 0.6707, 0.25]], "relaxed_in": "r²SCAN", "starting_structure": "a calculated one from the Alexandria database"}, "values": {"mean_charges_e": {"Ag": -0.3, "Zn": 0.15}, "mean_basin_volumes_Å3": {"Ag": 17.8, "Zn": 13.7}}, "ground_state": {"method": "r²SCAN", "program": "our DFT code", "energy_above_hull_meV_per_atom": 9, "magnetic_order": "none"}, "notes_on_the_results": {"notes": ["The remaining notes are on the crystal's structure and ground state.", "The crystal lies 9 meV per atom above another structure of this formula, one built by analogy with a form of AgBe₂, in space group Fd-3m."]}, "run_times": {"this_property": ["Our DFT code, r²SCAN single point with Bader charges (6 atoms, 1,024 k-points): 21 s on 4 vCPUs (AMD EPYC)."]}}